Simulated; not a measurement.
{"series": "ZrO2 with 2n Tm on cation sites and n anion vacancies, in a cell of 32 formula units, stress-free", "what_changes": "the number n", "about": "These values are gathered from the members' own records, and the series may have further members that aren't given here. A pair of members is compared in the methods that have both. The methods disagree on it if two put it in opposite orders, each by more than any stated margin, and it's otherwise too close to tell if one is within that margin. Signs are counted likewise. A percentage is null where the mean size is within the margin. Agreement between methods doesn't show that they're right.", "quantities": [{"quantity": "the monoclinic (P2₁/c) phase's energy over the polar phase's, in meV per formula unit", "methods_and_checks": ["DFT, from structures that the learned potential PET-MAD proposed. Each semilocal functional has its own relaxations, and any other method is a single point on those of r²SCAN+rVV10. The nearest checks against measurements follow, for r²SCAN+rVV10. The tetragonal phase's energy over the monoclinic's at 0 K, against the heats of that change in hot HfO2 and ZrO2: 28% too high on 2 values (mark 30%); the change is 98% off. This missed our marks. Whether the dopants with which one lab found a high remanent polarisation (Y, La, Sr, Ba, Nd, Sm and Er) favour polar over monoclinic HfO2, at 6.25%, more than those with a low one (Al, Ga, In, Mg, Co and Ni): 42 of 42 pairs go the right way. This met our marks. The order within either group wasn't tested. Which way HfO2's phases move with more Y, Sr, Ba, Mg or Ce, against experiment: 5 of 6 go the right way. This met our marks. The wrong one is Mg's."], "members": [{"member": "n = 0 (Zr32O64)", "r²SCAN+rVV10": -34.2, "r²SCAN": -50.4, "PBEsol": -52.7, "LDA": -39.5, "HSE06": -62.7, "RPA@r²SCAN": -39.3}, {"member": "n = 1 (Zr30Tm2O63)", "r²SCAN+rVV10": -27.4, "r²SCAN": -42.9, "PBEsol": -44.9, "LDA": -32.0, "HSE06": -54.4}, {"member": "n = 2 (Zr28Tm4O62)", "r²SCAN": -33.9, "PBEsol": -34.8, "LDA": -17.3, "HSE06": -48.4}, {"member": "n = 3 (Zr26Tm6O61)", "note": "Its own record lists a doubt. The cell that is listed as the polar phase is strongly distorted, and lies 40% of the way to the tetragonal phase. The cell that is listed as the monoclinic phase is strongly distorted, and lies 36% of the way to the tetragonal phase.", "r²SCAN": -20.3, "PBEsol": -20.8, "HSE06": -30.1}]}, {"quantity": "the tetragonal (P4₂/nmc) phase's energy over the polar phase's, in meV per formula unit", "methods_and_checks": ["DFT, from structures that the learned potential PET-MAD proposed. Each semilocal functional has its own relaxations, and any other method is a single point on those of r²SCAN+rVV10. The nearest checks against measurements follow, for r²SCAN+rVV10. The tetragonal phase's energy over the monoclinic's at 0 K, against the heats of that change in hot HfO2 and ZrO2: 28% too high on 2 values (mark 30%); the change is 98% off. This missed our marks. Whether the dopants with which one lab found a high remanent polarisation (Y, La, Sr, Ba, Nd, Sm and Er) favour polar over monoclinic HfO2, at 6.25%, more than those with a low one (Al, Ga, In, Mg, Co and Ni): 42 of 42 pairs go the right way. This met our marks. The order within either group wasn't tested. Which way HfO2's phases move with more Y, Sr, Ba, Mg or Ce, against experiment: 5 of 6 go the right way. This met our marks. The wrong one is Mg's."], "members": [{"member": "n = 0 (Zr32O64)", "r²SCAN+rVV10": 26.8, "r²SCAN": 30.4, "PBEsol": 26.0, "LDA": 10.1, "HSE06": 31.7, "RPA@r²SCAN": 24.3}, {"member": "n = 1 (Zr30Tm2O63)", "r²SCAN+rVV10": -1.7, "r²SCAN": 5.1, "PBEsol": -1.0, "LDA": -21.1, "HSE06": 5.4}, {"member": "n = 2 (Zr28Tm4O62)", "r²SCAN": -32.0, "PBEsol": -37.8, "LDA": -58.4, "HSE06": -32.2}, {"member": "n = 3 (Zr26Tm6O61)", "note": "In r²SCAN+rVV10 the tetragonal cell is nearer to the cubic phase than to the tetragonal one. Its own record lists a doubt. The cell that is listed as the polar phase is strongly distorted, and lies 40% of the way to the tetragonal phase. Of the Hf and Zr that could have eight bonds in the tetragonal cell, fewer keep them in r²SCAN (49%) than in r²SCAN+rVV10 (80%). So that cell has distorted there, and part of the difference between the functionals is one of structure.", "PBEsol": -64.8, "LDA": -84.1, "HSE06": -58.4}]}, {"quantity": "the polar phase's gap, in eV", "methods_and_checks": ["DFT, from structures that the learned potential PET-MAD proposed. Each semilocal functional has its own relaxations, and any other method is a single point on those of r²SCAN+rVV10. The gap counts a defect's level. The nearest checks against measurements follow. The HSE06 gap, against a film of Hf0.5Zr0.5O2: 6% too high on 1 value (mark 10%). This met our marks."], "members": [{"member": "n = 0 (Zr32O64)", "r²SCAN+rVV10": 4.4, "r²SCAN": 4.4, "PBEsol": 3.87, "LDA": 3.9, "HSE06": 5.52, "G₀W₀@r²SCAN": 5.76}, {"member": "n = 1 (Zr30Tm2O63)", "r²SCAN+rVV10": 3.73, "r²SCAN": 3.8, "PBEsol": 3.34, "LDA": 3.31, "HSE06": 4.84}, {"member": "n = 2 (Zr28Tm4O62)", "r²SCAN+rVV10": 4.04, "r²SCAN": 4.05, "PBEsol": 3.61, "LDA": 3.59, "HSE06": 5.13}, {"member": "n = 3 (Zr26Tm6O61)", "note": "Its own record lists a doubt. The cell that is listed as the polar phase is strongly distorted, and lies 40% of the way to the tetragonal phase.", "r²SCAN+rVV10": 4.05, "r²SCAN": 4.08, "PBEsol": 3.59, "LDA": 3.57, "HSE06": 5.12}], "agreement": {"margin": 0.03, "all methods": {"on_each_member's_sign": {"agree": 4, "disagree": 0}, "on_each_pair's_order": {"agree": 5, "disagree": 0, "too_close_to_tell": 1}}, "r²SCAN against r²SCAN+rVV10": {"on_each_member's_sign": {"agree": 4, "disagree": 0}, "on_each_pair's_order": {"agree": 5, "disagree": 0, "too_close_to_tell": 1}, "mean_difference": 0.0275, "mean_absolute_difference_as_percent_of_the_mean_size": 0.7, "mean_absolute_difference_in_changes_between_members_as_percent_of_their_mean_size": 11.4}, "PBEsol against r²SCAN+rVV10": {"on_each_member's_sign": {"agree": 4, "disagree": 0}, "on_each_pair's_order": {"agree": 5, "disagree": 0, "too_close_to_tell": 1}, "mean_difference": -0.453, "mean_absolute_difference_as_percent_of_the_mean_size": 11.2, "mean_absolute_difference_in_changes_between_members_as_percent_of_their_mean_size": 22.3}, "LDA against r²SCAN+rVV10": {"on_each_member's_sign": {"agree": 4, "disagree": 0}, "on_each_pair's_order": {"agree": 5, "disagree": 0, "too_close_to_tell": 1}, "mean_difference": -0.463, "mean_absolute_difference_as_percent_of_the_mean_size": 11.4, "mean_absolute_difference_in_changes_between_members_as_percent_of_their_mean_size": 13.4}, "HSE06 against r²SCAN+rVV10": {"on_each_member's_sign": {"agree": 4, "disagree": 0}, "on_each_pair's_order": {"agree": 5, "disagree": 0, "too_close_to_tell": 1}, "mean_difference": 1.1, "mean_absolute_difference_as_percent_of_the_mean_size": 27.1, "mean_absolute_difference_in_changes_between_members_as_percent_of_their_mean_size": 8.4}}}, {"quantity": "the barrier to uniform reversal by the tetragonal structure, in meV per formula unit", "methods_and_checks": ["DFT, from structures that the learned potential PET-MAD proposed. Each semilocal functional has its own relaxations, and any other method is a single point on those of r²SCAN+rVV10. A barrier is its top over the starting state, so it leaves out the larger climb from any lower structure on the way. Barriers have no measured values. The nearest checks against measurements follow, for r²SCAN+rVV10. The steepest slope of a uniform reversal's energy against its polarisation, on the route where it's least, against the coercive fields along c of (111) HfO2 films with Ce, Y or Zr: 7.7 times as large on 5 values (mark 50%). This missed our marks. Films switch by nuclei and moving walls."], "members": [{"member": "n = 0 (Zr32O64)", "r²SCAN+rVV10": 42.2, "r²SCAN": 40.8, "PBEsol": 41.5, "LDA": 39.0, "HSE06": 41.1, "RPA@r²SCAN": 45.6}, {"member": "n = 1 (Zr30Tm2O63)", "r²SCAN+rVV10": 30.0, "r²SCAN": 30.1, "PBEsol": 29.8, "LDA": 25.6, "HSE06": 30.3}, {"member": "n = 2 (Zr28Tm4O62)", "note": "No value, as the reversed state distorted past our own limits for counting it as that phase, or changed its variant."}, {"member": "n = 3 (Zr26Tm6O61)", "note": "No value, as the reversed state distorted past our own limits for counting it as that phase, or changed its variant."}], "agreement": {"margin": 2.0, "all methods": {"on_each_member's_sign": {"agree": 2, "disagree": 0}, "on_each_pair's_order": {"agree": 1, "disagree": 0}}, "r²SCAN against r²SCAN+rVV10": {"on_each_member's_sign": {"agree": 2, "disagree": 0}, "on_each_pair's_order": {"agree": 1, "disagree": 0}, "mean_difference": -0.65, "mean_absolute_difference_as_percent_of_the_mean_size": 2.1, "mean_absolute_difference_in_changes_between_members_as_percent_of_their_mean_size": 12.3}, "PBEsol against r²SCAN+rVV10": {"on_each_member's_sign": {"agree": 2, "disagree": 0}, "on_each_pair's_order": {"agree": 1, "disagree": 0}, "mean_difference": -0.45, "mean_absolute_difference_as_percent_of_the_mean_size": 1.2, "mean_absolute_difference_in_changes_between_members_as_percent_of_their_mean_size": 4.1}, "LDA against r²SCAN+rVV10": {"on_each_member's_sign": {"agree": 2, "disagree": 0}, "on_each_pair's_order": {"agree": 1, "disagree": 0}, "mean_difference": -3.8, "mean_absolute_difference_as_percent_of_the_mean_size": 10.5, "mean_absolute_difference_in_changes_between_members_as_percent_of_their_mean_size": 9.8}, "HSE06 against r²SCAN+rVV10": {"on_each_member's_sign": {"agree": 2, "disagree": 0}, "on_each_pair's_order": {"agree": 1, "disagree": 0}, "mean_difference": -0.4, "mean_absolute_difference_as_percent_of_the_mean_size": 1.9, "mean_absolute_difference_in_changes_between_members_as_percent_of_their_mean_size": 11.5}}}, {"quantity": "the barrier to uniform reversal across the cation planes, in meV per formula unit", "methods_and_checks": ["DFT, from structures that the learned potential PET-MAD proposed. Each semilocal functional has its own relaxations, and any other method is a single point on those of r²SCAN+rVV10. A barrier is its top over the starting state, so it leaves out the larger climb from any lower structure on the way. Barriers have no measured values. The nearest checks against measurements follow, for r²SCAN+rVV10. The steepest slope of a uniform reversal's energy against its polarisation, on the route where it's least, against the coercive fields along c of (111) HfO2 films with Ce, Y or Zr: 7.7 times as large on 5 values (mark 50%). This missed our marks. Films switch by nuclei and moving walls."], "members": [{"member": "n = 0 (Zr32O64)", "r²SCAN+rVV10": 129.1, "r²SCAN": 142.4, "PBEsol": 134.8, "LDA": 130.7, "HSE06": 163.8, "RPA@r²SCAN": 144.0}, {"member": "n = 1 (Zr30Tm2O63)", "r²SCAN+rVV10": 134.1, "r²SCAN": 146.0, "PBEsol": 137.7, "LDA": 135.3, "HSE06": 166.3}, {"member": "n = 2 (Zr28Tm4O62)", "note": "No value, as the reversed state distorted past our own limits for counting it as that phase, or changed its variant."}, {"member": "n = 3 (Zr26Tm6O61)", "note": "No value, as the reversed state relaxed to a structure nearer to the cubic phase."}], "agreement": {"margin": 2.0, "all methods": {"on_each_member's_sign": {"agree": 2, "disagree": 0}, "on_each_pair's_order": {"agree": 1, "disagree": 0}}, "r²SCAN against r²SCAN+rVV10": {"on_each_member's_sign": {"agree": 2, "disagree": 0}, "on_each_pair's_order": {"agree": 1, "disagree": 0}, "mean_difference": 12.6, "mean_absolute_difference_as_percent_of_the_mean_size": 9.6, "mean_absolute_difference_in_changes_between_members_as_percent_of_their_mean_size": 28.0}, "PBEsol against r²SCAN+rVV10": {"on_each_member's_sign": {"agree": 2, "disagree": 0}, "on_each_pair's_order": {"agree": 1, "disagree": 0}, "mean_difference": 4.65, "mean_absolute_difference_as_percent_of_the_mean_size": 3.5, "mean_absolute_difference_in_changes_between_members_as_percent_of_their_mean_size": 42.0}, "LDA against r²SCAN+rVV10": {"on_each_member's_sign": {"agree": 2, "disagree": 0}, "on_each_pair's_order": {"agree": 1, "disagree": 0}, "mean_difference": 1.4, "mean_absolute_difference_as_percent_of_the_mean_size": 1.1, "mean_absolute_difference_in_changes_between_members_as_percent_of_their_mean_size": 8.0}, "HSE06 against r²SCAN+rVV10": {"on_each_member's_sign": {"agree": 2, "disagree": 0}, "on_each_pair's_order": {"agree": 1, "disagree": 0}, "mean_difference": 33.5, "mean_absolute_difference_as_percent_of_the_mean_size": 25.4, "mean_absolute_difference_in_changes_between_members_as_percent_of_their_mean_size": 50.0}}}, {"quantity": "the barrier on the lowest free path found, in meV per formula unit", "methods_and_checks": ["DFT, from structures that the learned potential PET-MAD proposed. Each semilocal functional has its own relaxations, and any other method is a single point on those of r²SCAN+rVV10. A barrier is its top over the starting state, so it leaves out the larger climb from any lower structure on the way. On a free path the rows of atoms needn't reverse in step, so its barrier depends on the cell's size. The main method is r²SCAN+rVV10. The other methods have only the saddle that is highest in the main one. Barriers have no measured values. The nearest checks against measurements follow, for r²SCAN+rVV10. The steepest slope of a uniform reversal's energy against its polarisation, on the route where it's least, against the coercive fields along c of (111) HfO2 films with Ce, Y or Zr: 7.7 times as large on 5 values (mark 50%). This missed our marks. Films switch by nuclei and moving walls."], "members": [{"member": "n = 0 (Zr32O64)", "note": "Its rows are in step at its top.", "r²SCAN+rVV10": 42.2, "r²SCAN": 40.8, "PBEsol": 41.6, "LDA": 38.3, "HSE06": 40.9}, {"member": "n = 1 (Zr30Tm2O63)", "r²SCAN+rVV10": 26.8, "r²SCAN": 27.3, "PBEsol": 26.5, "LDA": 21.7, "HSE06": 27.3}, {"member": "n = 2 (Zr28Tm4O62)", "note": "No value, for a reason that its own record gives."}, {"member": "n = 3 (Zr26Tm6O61)", "note": "No value, for a reason that its own record gives."}], "agreement": {"margin": 2.0, "all methods": {"on_each_member's_sign": {"agree": 2, "disagree": 0}, "on_each_pair's_order": {"agree": 1, "disagree": 0}}, "r²SCAN against r²SCAN+rVV10": {"on_each_member's_sign": {"agree": 2, "disagree": 0}, "on_each_pair's_order": {"agree": 1, "disagree": 0}, "mean_difference": -0.45, "mean_absolute_difference_as_percent_of_the_mean_size": 2.8, "mean_absolute_difference_in_changes_between_members_as_percent_of_their_mean_size": 12.3}, "PBEsol against r²SCAN+rVV10": {"on_each_member's_sign": {"agree": 2, "disagree": 0}, "on_each_pair's_order": {"agree": 1, "disagree": 0}, "mean_difference": -0.45, "mean_absolute_difference_as_percent_of_the_mean_size": 1.3, "mean_absolute_difference_in_changes_between_members_as_percent_of_their_mean_size": 1.9}, "LDA against r²SCAN+rVV10": {"on_each_member's_sign": {"agree": 2, "disagree": 0}, "on_each_pair's_order": {"agree": 1, "disagree": 0}, "mean_difference": -4.5, "mean_absolute_difference_as_percent_of_the_mean_size": 13.0, "mean_absolute_difference_in_changes_between_members_as_percent_of_their_mean_size": 7.8}, "HSE06 against r²SCAN+rVV10": {"on_each_member's_sign": {"agree": 2, "disagree": 0}, "on_each_pair's_order": {"agree": 1, "disagree": 0}, "mean_difference": -0.4, "mean_absolute_difference_as_percent_of_the_mean_size": 2.6, "mean_absolute_difference_in_changes_between_members_as_percent_of_their_mean_size": 11.7}}}, {"quantity": "the polarisation that reverses by the tetragonal structure, in μC/cm²", "methods_and_checks": ["DFT, from structures that the learned potential PET-MAD proposed. Each semilocal functional has its own relaxations, and any other method is a single point on those of r²SCAN+rVV10. The nearest checks against measurements follow, for r²SCAN+rVV10. The polarisation by the tetragonal route, against spontaneous ones inferred from Y-doped HfO2 films: 12% off on 3 values (mark 20%). This met our marks. That polarisation, against √3 times the remanent one of (111) HfO2 films with Ce, Y or Zr: 2.1 times as large on 5 values (mark 20%); the changes are 46% off; 2 of 2 go the right way. This missed our marks. A remanent value counts only the part of a film that is polar and switches."], "members": [{"member": "n = 0 (Zr32O64)", "r²SCAN+rVV10": 53.7, "r²SCAN": 51.7, "PBEsol": 54.5, "LDA": 56.4}, {"member": "n = 1 (Zr30Tm2O63)", "r²SCAN+rVV10": 48.5, "r²SCAN": 46.7, "PBEsol": 49.3, "LDA": 50.8}, {"member": "n = 2 (Zr28Tm4O62)", "note": "No value, as the reversed state distorted past our own limits for counting it as that phase, or changed its variant."}, {"member": "n = 3 (Zr26Tm6O61)", "note": "No value, as the reversed state distorted past our own limits for counting it as that phase, or changed its variant."}], "agreement": {"margin": 0.3, "all methods": {"on_each_member's_sign": {"agree": 2, "disagree": 0}, "on_each_pair's_order": {"agree": 1, "disagree": 0}}, "r²SCAN against r²SCAN+rVV10": {"on_each_member's_sign": {"agree": 2, "disagree": 0}, "on_each_pair's_order": {"agree": 1, "disagree": 0}, "mean_difference": -1.9, "mean_absolute_difference_as_percent_of_the_mean_size": 3.7, "mean_absolute_difference_in_changes_between_members_as_percent_of_their_mean_size": 3.8}, "PBEsol against r²SCAN+rVV10": {"on_each_member's_sign": {"agree": 2, "disagree": 0}, "on_each_pair's_order": {"agree": 1, "disagree": 0}, "mean_difference": 0.8, "mean_absolute_difference_as_percent_of_the_mean_size": 1.6, "mean_absolute_difference_in_changes_between_members_as_percent_of_their_mean_size": 0.0}, "LDA against r²SCAN+rVV10": {"on_each_member's_sign": {"agree": 2, "disagree": 0}, "on_each_pair's_order": {"agree": 1, "disagree": 0}, "mean_difference": 2.5, "mean_absolute_difference_as_percent_of_the_mean_size": 4.9, "mean_absolute_difference_in_changes_between_members_as_percent_of_their_mean_size": 7.7}}}, {"quantity": "the polarisation that reverses across the cation planes, in μC/cm²", "methods_and_checks": ["DFT, from structures that the learned potential PET-MAD proposed. Each semilocal functional has its own relaxations, and any other method is a single point on those of r²SCAN+rVV10. The nearest checks against measurements follow, for r²SCAN+rVV10. The polarisation by the tetragonal route, against spontaneous ones inferred from Y-doped HfO2 films: 12% off on 3 values (mark 20%). This met our marks. That polarisation, against √3 times the remanent one of (111) HfO2 films with Ce, Y or Zr: 2.1 times as large on 5 values (mark 20%); the changes are 46% off; 2 of 2 go the right way. This missed our marks. A remanent value counts only the part of a film that is polar and switches."], "members": [{"member": "n = 0 (Zr32O64)", "r²SCAN+rVV10": 66.5, "r²SCAN": 67.8, "PBEsol": 66.2, "LDA": 66.1}, {"member": "n = 1 (Zr30Tm2O63)", "r²SCAN+rVV10": 66.5, "r²SCAN": 67.7, "PBEsol": 66.3, "LDA": 66.6}, {"member": "n = 2 (Zr28Tm4O62)", "note": "No value, as the reversed state distorted past our own limits for counting it as that phase, or changed its variant."}, {"member": "n = 3 (Zr26Tm6O61)", "note": "No value, as the reversed state relaxed to a structure nearer to the cubic phase."}], "agreement": {"margin": 0.3, "all methods": {"on_each_member's_sign": {"agree": 2, "disagree": 0}, "on_each_pair's_order": {"agree": 0, "disagree": 0, "too_close_to_tell": 1}}, "r²SCAN against r²SCAN+rVV10": {"on_each_member's_sign": {"agree": 2, "disagree": 0}, "on_each_pair's_order": {"agree": 0, "disagree": 0, "too_close_to_tell": 1}, "mean_difference": 1.25, "mean_absolute_difference_as_percent_of_the_mean_size": 1.9, "mean_absolute_difference_in_changes_between_members_as_percent_of_their_mean_size": null}, "PBEsol against r²SCAN+rVV10": {"on_each_member's_sign": {"agree": 2, "disagree": 0}, "on_each_pair's_order": {"agree": 0, "disagree": 0, "too_close_to_tell": 1}, "mean_difference": -0.25, "mean_absolute_difference_as_percent_of_the_mean_size": 0.4, "mean_absolute_difference_in_changes_between_members_as_percent_of_their_mean_size": null}, "LDA against r²SCAN+rVV10": {"on_each_member's_sign": {"agree": 2, "disagree": 0}, "on_each_pair's_order": {"agree": 0, "disagree": 0, "too_close_to_tell": 1}, "mean_difference": -0.15, "mean_absolute_difference_as_percent_of_the_mean_size": 0.4, "mean_absolute_difference_in_changes_between_members_as_percent_of_their_mean_size": null}}}]}